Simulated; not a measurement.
{"formula": "BaSn(BO3)2", "space_group": "R-3", "property": "large polarons", "method": {"name": "r²SCAN, by Fröhlich's model and Feynman's solution of it, from the band masses, the Born charges and the vibrations at Γ", "program": "dft", "known_error": "In our tests on six simple semiconductors and halides, the electrons' coupling lay within 20% of the value that follows from measurements in five (listed by Devreese, arXiv:cond-mat/0004497) and was half of it in CuCl (whose measured phonon we took from memory), and holes, edges of d or f bands and compounds of Pb, Bi or Po weren't tested."}, "notes": ["Spin–orbit coupling is left out. Where an edge is made of the levels of Sn, other than s levels, it can change that carrier's mass severalfold, and the other values change with the mass.", "Masses are in electron masses, at the polar phonons' energy from each band edge, and α is the Fröhlich coupling. The model leaves out short-range forces, which can trap a carrier whatever its α.", "Here k is in the reciprocal vectors of the cell that is given.", "The remaining notes are on the crystal's structure and ground state.", "The gap in r²SCAN is typically 20 to 30% too narrow, by our tests."], "values": {"electron_frohlich_coupling": 3.54, "electron_polaron_binding_meV": 176, "electron_polaron_mass_m_e": 1.5, "hole_frohlich_coupling": 9.52, "hole_polaron_binding_meV": null, "hole_polaron_mass_m_e": null, "mean_longitudinal_polar_phonon_meV": 48}, "structure": {"cell": {"a": 5.039, "c": 17.624}, "sites": [["Ba", "3a", 0, 0, 0], ["Sn", "3b", 0, 0, 0.5], ["B", "6c", 0, 0, 0.2315], ["O", "18f", 0.0335, 0.4337, 0.9021]], "relaxed_in": "r²SCAN", "starting_structure": "a calculated one, made by putting other elements into a structure from the Materials Project or the Crystallography Open Database and relaxing it with the learned potential PET-OMat"}, "ground_state": {"method": "r²SCAN", "program": "dft", "energy_above_hull_meV_per_atom": 0, "magnetic_order": "none"}, "notes_on_the_results": {"notes": ["ε∞ is 3.04 and ε₀ is 10.1, and 1/ε∞ − 1/ε₀, as a mean over directions, is 0.230. The longitudinal polar modes that screen most lie between 15 and 170 meV. One mean stands for them only roughly.", "Electrons, at Γ: the conductivity mass is 0.68, and α uses ⟨√m⟩² = 0.69. Summed over the polar modes, α is 3.54, and with a mean phonon of 47 meV the length √(ħ/2mω) is 10.9 Å. The polaron is bound by 176 meV, and its mass is 1.5.", "Holes, at the zone-boundary point k = (0.5, 0, 0.5): the conductivity mass is 4.9, and α uses ⟨√m⟩² = 4.9. Summed over the polar modes, α is 9.52, and with a mean phonon of 47 meV the length √(ħ/2mω) is 4.1 Å. The polaron is bound by 585 meV, and its mass is 610. With the band's anisotropy, the coupling adds to the polaron's mass, to first order, as α = 11.99 would in a round band. By direction and band, the masses run from about 1.9 to 19 or more, so one mass stands for them only roughly. The polaron's binding and mass count as no value, since so strongly coupled a carrier may well trap itself and hop, which a large polaron's model doesn't describe. Many carriers would lie further from the edge than the band was followed, so the conductivity mass and the polaron's mass are rough.", "Each band within 0.12 eV of an edge is calculated out to 0.4 Å⁻¹ from it, and interpolated smoothly between the calculated directions. The conductivity mass is from the carriers' mean squared speed in those bands, by Boltzmann's weights. Their kT is set to two fifths of the phonons' energy, so that a parabolic band's current would be carried at that energy.", "For the coupling and the range of masses, a band is taken as a parabola in each direction, which understates α and the polaron's mass where it flattens further out. Where it doesn't reach the phonons' energy, the parabola is fitted where it comes nearest to that, and is rough. In the coupling, a split-off band counts by its Boltzmann factor at 300 K, or is left out if it's over 0.04 eV away and flat in some direction. A polaron's mass is the conductivity mass times the factor that Feynman's whole solution gives for the ellipsoid that best fits its band."]}, "run_times": {"this_property": ["r²SCAN DFPT Γ-point phonons, permittivity and Born charges with their ground state (10 atoms, 81 k-points, further k-points of its own for the field's response): 9 s on 16 vCPUs (AMD EPYC).", "r²SCAN single point with band energies (10 atoms, 81 k-points, bands at 77 k-points): 17 s on 4 vCPUs (Intel Xeon).", "r²SCAN single point with band energies (10 atoms, 81 k-points, bands at 189 k-points): 10 s on 16 vCPUs (Intel Xeon).", "Together these used 6.2 vCPU-minutes."]}}